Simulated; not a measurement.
{"formula": "Nb2Se8Br", "space_group": "I422", "property": "relaxed structure and formation energy", "method": {"name": "r²SCAN+rVV10", "program": "dft"}, "notes": ["A learned potential took the relaxation's first steps, and DFT finished it. No distortion of lower symmetry was looked for, except any that an order of spins or orbitals brings, so the crystal may be unstable against one.", "The hull is built from a list of measured and predicted phases of these elements, in the same method. Most of those were relaxed by a learned potential and then loosely by DFT, which in a few left the potential's cell as it was.", "In our tests the cohesive energies of 22 transition metals missed by 0.4 eV per atom on average, and a compound carries its elements' errors in proportion.", "A label such as Nb1 counts that element's sites, in the structure's order.", "The formation energy is relative to bcc Nb, trigonal Se and solid Br₂.", "Our list of phases has no other structure of this formula, so none was compared."], "caution": "Some of these results are doubtful; see the notes after them.", "structure": {"cell": {"a": 9.375, "c": 12.856}, "sites": [["Nb", "4c", 0, 0.5, 0], ["Nb", "4d", 0, 0.5, 0.25], ["Se", "16k", 0.0416, 0.2798, 0.3695], ["Se", "16k", 0.1211, 0.3074, 0.8806], ["Br", "4e", 0, 0, 0.1482]], "relaxed_in": "r²SCAN+rVV10", "before_relaxation": {"source": "a guess, made by putting other elements into another crystal's structure, and relaxing or resizing it with learned potentials", "space_group": "I422", "cell": {"a": 9.508, "c": 12.943}, "sites": [["Nb", "4c", 0, 0.5, 0], ["Nb", "4d", 0, 0.5, 0.25], ["Se", "16k", 0.0424, 0.2829, 0.3703], ["Se", "16k", 0.1191, 0.3108, 0.8795], ["Br", "4e", 0, 0, 0.1478]]}}, "values": {"formation_energy_eV_per_atom": -0.659, "energy_above_hull_meV_per_atom": 0, "cohesive_energy_eV_per_atom": 3.99, "band_gap_eV": 0.0, "states_at_fermi_level_per_eV_per_atom": 0.1, "unenhanced_sommerfeld_coefficient_mJ_per_K2_per_mol_of_atoms": 0.22, "density_g_per_cm3": 5.28, "volume_Å3_per_atom": 25.68, "magnetic_order": "none", "dimensions_of_bonding": 3, "is_polar": false, "nearest_neighbours_Å": {"Se–Se": 2.39, "Nb–Se": 2.6, "Se–Br": 3.12}, "neighbours": {"Nb1": "8 Se (4 at 2.63 and 4 at 2.69 Å) and 2 Nb at 3.21 Å", "Nb2": "8 Se (4 at 2.60 and 4 at 2.71 Å) and 2 Nb at 3.21 Å", "Se1": "1 Se at 2.39 Å and 2 Nb at 2.60 and 2.69 Å", "Se2": "1 Se at 2.39 Å, 2 Nb at 2.63 and 2.71 Å and 1 Br at 3.12 Å", "Br": "4 Se at 3.12 Å [BrSe₄ square]"}, "lowest_mixture_of_other_formulas": [{"formula": "Nb3Se12Br", "space_group": "P4/mnc", "share_of_atoms": 0.727, "formation_energy_eV_per_atom": -0.657, "structure_is_by_analogy": true}, {"formula": "Nb3Se10Br3", "space_group": "P2_1/m", "share_of_atoms": 0.242, "formation_energy_eV_per_atom": -0.738, "structure_is_from": "the Materials Project"}, {"formula": "Se", "share_of_atoms": 0.03}], "energy_above_that_mixture_meV_per_atom": -2}, "notes_on_the_results": {"notes": ["The states at the Fermi level are averaged over about 0.1 eV. Its bands overlap so little that this average may be what gives it most of them, so they and the Sommerfeld coefficient are only rough.", "Through its 8 Se, each Nb shares faces with 2 Nb. That count leaves out Br.", "The relaxed crystal is itself among the listed phases, one built by analogy with a form of Ta₂Se₈I.", "No lower state came from starting with parallel spins.", "It has no gap, as the valence and conduction bands overlap, by at least 0.03 eV.", "Its bands, in r²SCAN+rVV10, touch or overlap only slightly, and that functional can close a real gap."], "on_the_method": {"known_error": "On compounds with a large volume per atom in our tests, it missed measured formation enthalpies by 0.06 eV per atom and volumes by 1.7% on average. Its competing phases and elements may have used any of our builds. Put on one zero, their energies agreed within 0.13 meV per atom in nine of ten, but about one magnetic run in fifty ended in another state."}}, "run_times": {"relaxation_and_ground_state": ["The learned potential PET-MAD, first guess at the structure, which DFT may not use (22 atoms): 20 s on 4 vCPUs (AMD EPYC).", "r²SCAN+rVV10 single point, 2 runs (22 atoms): 37 s (16 k-points, spin-polarised) and 46 s (4×4×4 k-mesh) on 4 vCPUs (Intel Xeon).", "r²SCAN+rVV10 single point, 3 runs (22 atoms, 75 k-points, light settings): from 10 s to 25 s (spin-polarised) on 16 vCPUs (Intel Xeon), summing to 56 s.", "r²SCAN+rVV10 relaxation, 2 runs (22 atoms): 17 s (192 k-points, 2 steps) and 58 s (45 k-points, 8 steps) on 16 vCPUs.", "r²SCAN+rVV10 single point with band energies, 4 runs (22 atoms, 75 k-points): from 26 s (bands at 15 k-points) to 1.7 min (bands at 147 k-points) on 16 vCPUs (Intel Xeon), summing to 4.2 min.", "Together these used 1.8 vCPU-hours."]}}